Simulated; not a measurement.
{"formula": "Sc4Mg3Ga", "space_group": "P4/mmm", "property": "Bader charges", "method": {"name": "r²SCAN, with Bader's analysis of the density", "program": "our DFT code", "known_error": "In our tests on over 100 crystals, our DFT code's and VASP's mean charges of an element differed by 0.01 e in the median, and by about 0.3 e at most, in perchlorates, where our DFT code's match a calculation with all the electrons."}, "notes": ["Sites are numbered by element in the order of the structure's list, and are given only where an element's atoms differ by 0.05 e or more.", "A Bader charge is not an oxidation state: in a salt it's usually smaller, and in an alloy it also counts how the atoms share the space.", "Our own script averages the atoms' charges, and gives any maximum of the density on a bond between two like atoms of a non-metal or metalloid to those atoms.", "Electrons between the atoms, as in an electride, count as an atom's unless the density has a maximum there."], "caution": "The crystal's structure or ground state is in some doubt; see the notes after the results.", "values": {"mean_charges_e": {"Sc": 1.04, "Mg": -0.71, "Ga": -2.04}, "charges_of_unlike_sites_e": {"Sc1": 0.89, "Sc2": 1.2, "Mg1": -0.79, "Mg2": -0.66}, "mean_basin_volumes_Å3": {"Sc": 16.6, "Mg": 25.9, "Ga": 31.8}}, "structure": {"cell": {"a": 3.488, "c": 14.463}, "sites": [["Sc", "2g", 0, 0, 0.1324], ["Sc", "2g", 0, 0, 0.3905], ["Mg", "1c", 0.5, 0.5, 0], ["Mg", "2h", 0.5, 0.5, 0.2595], ["Ga", "1d", 0.5, 0.5, 0.5]], "relaxed_in": "r²SCAN", "starting_structure": "a calculated one from the Alexandria database"}, "ground_state": {"method": "r²SCAN", "program": "our DFT code", "energy_above_hull_meV_per_atom": 27, "magnetic_order": "ferromagnetic", "kind_of_order_is_decided_in_this_method": false}, "notes_on_the_results": {"notes": ["The remaining notes are on the crystal's structure and ground state.", "The magnetic order is undecided, since the lowest states are too close to rank with confidence. DFT often gives a metal weak moments that the real one lacks, so this one's may not be real."]}, "run_times": {"this_property": ["Our DFT code, r²SCAN single point with Bader charges (16 atoms, 256 k-points, spin-polarised): 81 s on 16 vCPUs (AMD EPYC)."]}}